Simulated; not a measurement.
{"formula": "Ca2Rh5GeSi2", "space_group": "P4/mbm", "property": "orbital make-up of the electronic states", "method": {"name": "r²SCAN, with Löwdin's projections of the states", "program": "our DFT code", "known_error": "In our tests on 61 crystals, our DFT code and VASP agreed within 0.05 eV on a centre and 1 point on a share nine times in ten, but another choice of orbitals often changes a share by 10 to 60% of itself, and typically moves a centre by 0.1 eV, or by 0.3 for an early metal's d and 0.7 for a metal's p."}, "notes": ["Our DFT code projects the states on free atoms' orbitals, made orthogonal by Löwdin's method, and our own script averages over energy, so counts and shares are approximate.", "A shell's centre is the mean energy of the middle 80% of its filled states, over all its element's atoms, and its marks are the means around their 10% and 90% points. Its count includes its share of the bonds, so a formally empty shell has one too.", "Energies are from the Fermi level, and states are counted down to −12 eV, or −17 for Ge 4s, Ge 4p and Si 3p. A shell may have gaps between its marks, so its centre is a mean and needn't be a level. Weight in a distant band can pull a mark far out, and the centre too.", "Densities of states are of both spins, and are converged to about 5%, except beside narrow peaks and in dips. Those at the Fermi level are averaged over about 0.1 eV, so beside a steep edge they take in its tail.", "The rest of the states lies in shells that aren't named, such as most elements' outer s, or in no orbital, as between the atoms. Most metals' empty p shells aren't projected on, so their neighbours' counts and shares take in part of that weight.", "The empty d shell of Ca is projected on for the shares, and not for the counts.", "The d shell of Ca is wide enough to take in part of the neighbours' states, so its weight at the Fermi level can be too high."], "values": {"filled_shells": {"Rh 4d": {"electrons_per_atom": 8.6, "centre_eV": -2.74, "lower_mark_eV": -4.9, "upper_mark_eV": -1.2}, "Ge 4s": {"electrons_per_atom": 1.5, "centre_eV": -9.15, "lower_mark_eV": -10.4, "upper_mark_eV": -5.4}, "Ge 4p": {"electrons_per_atom": 2.9, "centre_eV": -3.53, "lower_mark_eV": -5.7, "upper_mark_eV": -0.9}, "Si 3p": {"electrons_per_atom": 2.8, "centre_eV": -4.29, "lower_mark_eV": -6.0, "upper_mark_eV": -1.3}}, "states_at_the_fermi_level_per_eV_per_atom": 0.23, "mean_states_per_eV_per_atom_in_ranges_from_the_fermi_level": {"−1.5 to 0 eV": 0.58, "−0.3 to 0 eV": 0.3, "0 to 0.3 eV": 0.22, "0 to 1.5 eV": 0.4}, "shares_at_the_fermi_level_percent": {"Rh 4d": 61, "Ge 4p": 12, "Si 3p": 8, "Ca 3d": 6, "Ge 4s": 3, "the rest": 10}, "states_at_the_fermi_level_per_eV_per_atom_of_its_element": {"Ca 3d": 0.066, "Rh 4d": 0.28, "Ge 4s": 0.068, "Ge 4p": 0.27, "Si 3p": 0.098}}, "structure": {"cell": {"a": 9.76, "c": 3.317}, "sites": [["Ca", "4g", 0.1735, 0.6735, 0], ["Rh", "2c", 0, 0.5, 0.5], ["Rh", "8j", 0.0687, 0.2084, 0.5], ["Ge", "2a", 0, 0, 0], ["Si", "4g", 0.374, 0.874, 0]], "relaxed_in": "r²SCAN", "starting_structure": "a calculated one from the Alexandria database"}, "ground_state": {"method": "r²SCAN", "program": "our DFT code", "energy_above_hull_meV_per_atom": 79, "magnetic_order": "none"}, "notes_on_the_results": {"notes": ["Within 1.5 eV of the Fermi level the density of states, per eV and atom and averaged over about 0.1 eV, is highest (1.28) at −1.30 eV. Within 1.5 eV of the Fermi level it is lowest (0.22) at +0.15 eV."]}, "run_times": {"this_property": ["Our DFT code, r²SCAN single point with density of states, 2 runs (20 atoms, 176 k-points, 980-point k-mesh for the density of states): 56 to 58 s each on 16 vCPUs (Intel Xeon).", "Of these, the runs added for the analysis of the shells (methods run: r²SCAN) used 15 vCPU-minutes.", "Of these, the runs added for the analysis of the Fermi level (methods run: r²SCAN) used 15 vCPU-minutes.", "A calculation may also rest on runs that weren't added for it."]}}